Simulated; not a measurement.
{"material": "amorphous Ag₂₄Sb₁₃Si₁₀Se₅₃", "nominal_atomic_percent": {"Ag": 24.0, "Sb": 13.0, "Se": 53.0, "Si": 10.0}, "how_its_cells_were_made": "The learned potential PET-MAD-S 1.6 cooled 6 melts of about 100 atoms (starting temperature 1400 to 1800 K) at 15 to 20 K/ps, under 1 GPa and with its pressure corrected to DFT's, to 45% of their starting temperature, and then to 300 K in a few ps. VASP, in r²SCAN+rVV10 without spin, then relaxed each glass's atoms and volume at 0 K. The melts were cooled under a load, which was chosen to bring six trial glasses near their measured densities. So fast a quench leaves more disorder than a real glass has, and the composition may really crystallise or unmix.", "cell": "Number 2 of 6. One cell's values scatter about the glass's.", "atoms_in_the_cell": {"Ag": 25, "Sb": 13, "Se": 54, "Si": 10}, "structure": {"method": "A learned potential's quench, last relaxed in r²SCAN+rVV10 by our DFT code.", "cubic_cell_side_angstrom": 13.792, "positions_angstrom": {"Ag": [[7.82, 2.53, 8.79], [2.7, 13.42, 0.34], [11.85, 7.54, 6.12], [12.96, 12.07, 8.55], [0.78, 11.47, 1.18], [4.93, 1.33, 13.46], [1.66, 8.76, 0.96], [5.04, 2.42, 9.6], [6.97, 7.4, 0.95], [8.72, 8.25, 3.03], [1.73, 13.32, 3.33], [9.09, 0.01, 9.08], [8.82, 4.71, 12.36], [4.02, 5.9, 2.81], [2.22, 6.18, 5.11], [1.68, 9.03, 7.0], [2.5, 10.4, 3.41], [4.15, 6.07, 9.29], [6.81, 6.08, 10.5], [9.87, 12.31, 5.05], [7.89, 1.85, 13.22], [9.23, 8.56, 5.75], [11.67, 5.72, 9.3], [5.86, 9.04, 3.42], [1.54, 11.09, 10.18]], "Sb": [[11.37, 2.0, 10.65], [4.69, 10.9, 0.19], [13.1, 9.15, 11.82], [6.8, 5.69, 5.88], [1.43, 1.67, 11.38], [12.43, 13.55, 13.43], [3.01, 2.9, 1.79], [7.12, 13.0, 2.41], [12.49, 6.65, 0.63], [1.61, 1.09, 7.25], [13.64, 7.69, 8.54], [8.26, 10.64, 11.27], [6.49, 10.69, 7.24]], "Se": [[11.01, 9.36, 1.96], [4.7, 6.97, 5.01], [1.98, 3.24, 5.58], [9.01, 10.5, 8.33], [5.78, 10.83, 10.42], [4.13, 12.18, 2.41], [0.5, 8.73, 3.4], [9.7, 6.03, 4.2], [9.4, 2.66, 2.62], [9.7, 6.72, 7.65], [3.84, 10.08, 5.89], [2.23, 6.64, 7.68], [3.12, 3.55, 13.06], [6.44, 1.54, 1.62], [7.58, 10.33, 4.77], [6.47, 3.55, 11.67], [7.94, 10.14, 0.32], [10.62, 1.67, 13.11], [5.84, 4.96, 1.2], [8.03, 13.49, 11.54], [1.31, 6.23, 0.16], [6.33, 0.29, 8.4], [2.48, 2.73, 9.12], [6.17, 4.72, 8.24], [9.23, 3.04, 6.44], [4.12, 13.76, 11.54], [11.97, 9.79, 9.58], [9.76, 3.92, 10.09], [12.45, 2.0, 4.58], [0.57, 11.26, 6.44], [6.31, 8.17, 7.94], [4.58, 8.51, 1.26], [7.6, 0.17, 4.85], [9.87, 12.95, 2.21], [13.02, 12.35, 2.95], [1.02, 1.37, 1.35], [13.38, 5.82, 4.97], [11.95, 6.8, 11.83], [12.61, 3.33, 7.78], [3.01, 12.65, 8.74], [10.95, 11.51, 12.7], [9.27, 6.18, 0.58], [13.38, 3.5, 11.44], [6.13, 3.48, 4.61], [1.46, 8.43, 10.48], [8.59, 7.89, 10.99], [3.28, 0.03, 5.46], [4.44, 6.72, 11.81], [12.08, 4.27, 1.51], [10.98, 13.6, 7.3], [13.58, 13.3, 10.98], [1.58, 5.22, 2.28], [2.23, 10.77, 13.03], [11.48, 10.11, 5.53]], "Si": [[10.01, 4.86, 2.32], [13.57, 3.7, 5.69], [11.25, 1.91, 6.51], [6.03, 13.14, 10.47], [2.73, 11.91, 6.63], [5.02, 4.85, 12.89], [8.11, 2.4, 4.52], [12.55, 10.2, 3.53], [9.93, 11.09, 0.92], [8.48, 8.27, 8.76]]}}, "density": {"method": "The volume that VASP's r²SCAN+rVV10 gave after the learned potential's quench.", "known_error": "It was about 4% under the measured density in 32 chalcogenide glasses and films.", "g_per_cm3": 5.59}, "thermal_conductivity": {"method": "Calculated by the harmonic theory of Allen and Feldman, in r²SCAN+rVV10 without spin, by our plane-wave PAW DFT code. That relaxed the cell's atoms again at its volume, to 0.003 eV/Å, and found its force constants by perturbation theory, at 420 eV and Γ. They were interpolated to 4×4×4 wavevectors. The long-ranged forces of the Born charges are left out in this cell, where the filled and empty levels at that k-point, which may be a defect's, lie within 0.5 eV, and the levels there are smeared by 0.05 eV. A mode's diffusivity sums its couplings to the others by the heat flux, and we gave that sum's delta function a Gaussian's standard deviation of 0.36 meV, which is four spacings of the lower half of the modes. The modes have Bose–Einstein statistics, and the structure is frozen at every temperature. Anharmonicity, the long free paths of sound waves, any electrons' heat and a film's interfaces are left out.", "known_error": "It usually reads low, and it failed its check on changes. For about 35 chalcogenide glasses and films at room temperature, it gave a median of about 0.75 of the measured value, and 0.6 to 1.15 for eight in ten. Most bulk selenides read about 0.7, as did Ge₂Sb₂Te₅, the best-measured film, while one laboratory's films and two Te-rich glasses mostly read high. It followed the changes among bulk Ge–Ga–Se glasses, but among like tellurides it did worse than assuming none. Other temperatures are unchecked, and many such glasses soften or crystallise below 600 K.", "at_300_k_w_per_m_k": 0.187, "along_x_y_and_z_at_300_k_w_per_m_k": [0.194, 0.185, 0.182], "by_temperature_w_per_m_k": {"100 K": 0.169, "150 K": 0.18, "200 K": 0.184, "250 K": 0.186, "300 K": 0.187, "400 K": 0.188, "500 K": 0.189, "600 K": 0.189}}, "run_times": ["r²SCAN+rVV10 relaxation, perturbation theory and Allen–Feldman sums in our DFT code (102 atoms): 2,563 s on 16 vCPUs (AMD EPYC)."]}